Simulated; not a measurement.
{"formula": "Na4UPu3S8", "space_group": "R-3m", "property": "electric field gradients and quadrupole couplings", "method": {"name": "r²SCAN", "program": "dft", "known_error": "In our tests on 74 crystals, none a known magnet or with a U, 83 quadrupole couplings lay typically 10% from the measured ones, but small ones can be far off, and in four salts with nearly degenerate d orbitals Fe's Mössbauer splittings were mostly 1.6 to 3 times too large."}, "notes": ["The gradients are for atoms at rest. Vzz is the tensor's principal value of largest size. A coupling is the size of eQVzz/h, for the isotope's tabulated quadrupole moment Q (Stone, IAEA, INDC(NDS)-0833, 2021). A site's number counts its element's sites in the structure's order.", "Spin–orbit coupling is left out, which can move the gradients at and beside U and Pu. In our tests it moved some heavy elements' by next to nothing, and Bi's in Bi₂Se₃ by over half.", "The remaining notes are on the crystal's structure and ground state.", "A partly filled 5f shell has several states in r²SCAN, and a calculation can end in one that is up to 0.1 eV per atom above the lowest, with another gap and another ranking of the magnetic orders.", "The ground state's moments on uranium and plutonium are the spins alone, without the orbital moments that spin–orbit coupling brings. The real moments on uranium and plutonium, and their order, may be quite different, or they may vanish.", "r²SCAN puts the filled 5f levels of uranium and plutonium too high and the empty ones too low, so the real gap may be much wider than r²SCAN's.", "r²SCAN can choose the wrong magnetic order, or give one to a crystal that really has none."], "caution": "The crystal's structure or ground state is in some doubt; see the notes after the results.", "structure": {"cell": {"a": 8.184, "c": 19.778}, "sites": [["Na", "3a", 0, 0, 0], ["Na", "9e", 0.5, 0, 0], ["U", "3b", 0, 0, 0.5], ["Pu", "9d", 0.5, 0, 0.5], ["S", "6c", 0, 0, 0.2436], ["S", "18h", 0.1654, 0.8346, 0.5771]], "relaxed_in": "r²SCAN", "starting_structure": "a calculated one from the Alexandria database"}, "values": {"sites": {"Na1": {"Vzz_1e21_V_per_m2": -0.081, "asymmetry": 0.6, "Vzz_axis": "at 44° to its shortest bond (to S)", "isotope": "23Na", "quadrupole_coupling_size_MHz": 0.204, "highest_NQR_line_MHz": 0.108}, "Na2": {"Vzz_1e21_V_per_m2": -0.092, "asymmetry": 0.46, "isotope": "23Na", "quadrupole_coupling_size_MHz": 0.231, "highest_NQR_line_MHz": 0.119}, "U": {"Vzz_1e21_V_per_m2": null}, "Pu": {"Vzz_1e21_V_per_m2": null}, "S1": {"Vzz_1e21_V_per_m2": 0.088, "asymmetry": 0.68, "isotope": "33S", "quadrupole_coupling_size_MHz": 0.147, "highest_NQR_line_MHz": 0.079}, "S2": {"Vzz_1e21_V_per_m2": -0.4, "asymmetry": 0.5, "isotope": "33S", "quadrupole_coupling_size_MHz": 0.679, "highest_NQR_line_MHz": 0.353}}}, "ground_state": {"method": "r²SCAN", "program": "dft", "energy_above_hull_meV_per_atom": null, "magnetic_order": "ferromagnetic", "kind_of_order_is_decided_in_this_method": false}, "notes_on_the_results": {"notes": ["In 10²¹ V/m², Vzz comes out as +12.2 (asymmetry 0.61) at U and +11.9 (asymmetry 0.21) at Pu. That isn't given as a value, since the f shell may be partly filled, and this calculation can't be relied on for which of its orbitals are filled.", "The gradients are those of the magnetic state, whose order, uneven filling of the orbitals or slight distortion can give a site a gradient or an asymmetry that the structure's symmetry forbids. Where it makes a site's atoms differ, the largest is given. Vzz runs from −0.092 to −0.087 at Na2, from +10.6 to +11.9 at Pu and from −0.40 to +0.37 at S2. An NQR line leaves out the hyperfine field of that order, which would split it.", "The remaining notes are on the crystal's structure and ground state.", "The magnetic order is undecided, since the lowest states are too close to rank with confidence.", "The magnetic order is in doubt, since the runs that ranked the orders may have filled the orbitals differently.", "An order of the f orbitals shifts atoms by up to 0.01 Å, which is averaged out in the structure that is given.", "The f electrons can settle in several states here, and a plain start needn't reach the lowest. So after a first relaxation and search of the magnetic orders, the DFT code searched for it, on coarse settings and with no symmetry imposed. The r²SCAN structure and order were then found again, starting from that search's orbitals, which may have less symmetry than the structure that is given. A lower state may still exist, as in a larger cell. The crystal isn't compared with competing phases, since their orbitals weren't searched in that way. The ground state wasn't run with spin–orbit coupling, since such a run can't be started from chosen orbitals here."]}, "run_times": {"this_property": ["r²SCAN single point with electric field gradients (16 atoms, 144 k-points, spin-polarised): 22 min on 4 vCPUs (Intel Xeon)."]}}